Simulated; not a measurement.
{"formula": "Pd2Pt5Sn", "space_group": "Pbam", "property": "plasma frequency and Fermi velocity", "method": {"name": "r²SCAN", "program": "The DFT code and BoltzTraP2 26.3.1", "known_error": "In our tests on 28 metals, its plasma frequencies missed the measured ones by 13% in the median and were mostly too high, most of all in the magnets Fe and FeSn, at 1.7 and 2.6 times the measured."}, "notes": ["BoltzTraP2 interpolated the bands from 2536 irreducible k-points. The sums over the Fermi surface are at 300 K, without spin–orbit coupling. The plasma frequency is Drude's, unscreened. All electrons are taken to have one mean free path λ, which isn't calculated. Correlations that make electrons heavier are left out."], "structure": {"cell": {"a": 5.597, "b": 11.204, "c": 3.994}, "sites": [["Pd", "4g", 0.238, 0.3777, 0], ["Pt", "2b", 0, 0, 0.5], ["Pt", "4g", 0.2357, 0.128, 0], ["Pt", "4h", 0.0148, 0.7482, 0.5], ["Sn", "2d", 0, 0.5, 0.5]], "relaxed_in": "r²SCAN", "starting_structure": "a calculated one from the Alexandria database"}, "values": {"plasma_frequency_eV": 3.8, "rms_fermi_velocity_1e5_m_per_s": 3.4, "resistivity_times_mean_free_path_1e-16_ohm_m2": 13.5, "lowest_plasma_frequency_eV": 3.24, "highest_plasma_frequency_eV": 4.45, "resistivity_times_mean_free_path_along_best_axis_1e-16_ohm_m2": 10.9, "resistivity_times_mean_free_path_along_worst_axis_1e-16_ohm_m2": 15.3}, "ground_state": {"method": "r²SCAN", "program": "dft", "energy_above_hull_meV_per_atom": 15, "magnetic_order": "none"}, "notes_on_the_results": {"notes": ["The plasma frequency is 4.45 eV along a, 3.62 along b and 3.24 along c, with a root mean square of 3.80. On their own k-mesh, these sums have 0.75 states per eV and atom at the Fermi level.", "The resistivity times λ is 10.9 × 10⁻¹⁶ Ω m² along a, 15.2 along c and 15.3 along b, with a harmonic mean of 13.5."]}, "run_times": {"this_property": ["r²SCAN single point with band energies, 13 runs (16 atoms, 180 k-points): from 19 s (bands at 64 k-points) to 1.8 min (bands at 634 k-points) on 16 vCPUs (Intel Xeon), summing to 14 min.", "BoltzTraP2, band interpolation and Boltzmann transport, 5 runs (16 atoms): from 5 s (14 bands, 64 irreducible k-points) to 38 s (15 bands, 2,536 irreducible k-points) on 4 vCPUs (Intel Xeon), summing to 67 s.", "Together these used 3.8 vCPU-hours."]}}